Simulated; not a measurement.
{"material": "amorphous Nb₆₉Ta₁₈Ti₁₃ oxide", "nominal_atomic_percent": {"Nb": 20.09, "O": 70.89, "Ta": 5.24, "Ti": 3.78}, "how_its_cells_were_made": "The learned potential PET-MAD-S 1.6 cooled 6 melts of about 101 atoms (starting temperature 3300 to 3700 K) at 72 to 81 K/ps, with its pressure corrected to DFT's, to 45% of their starting temperature, and then to 300 K in a few ps. VASP, in r²SCAN+rVV10 without spin, then relaxed each glass's atoms and volume at 0 K. Springs kept the hot anions from pairing. So fast a quench leaves more disorder than a real glass has, and the composition may really crystallise or unmix.", "cell": "Number 5 of 6. One cell's values scatter about the glass's.", "atoms_in_the_cell": {"Nb": 20, "O": 71, "Ta": 6, "Ti": 3}, "structure": {"method": "A learned potential's quench, last relaxed in r²SCAN+rVV10 by our DFT code.", "cubic_cell_side_angstrom": 11.42, "positions_angstrom": {"Nb": [[0.2, 6.79, 2.55], [3.19, 5.88, 0.75], [6.35, 11.37, 2.89], [4.1, 0.42, 10.03], [2.29, 9.34, 1.74], [9.12, 5.09, 0.38], [11.07, 5.33, 5.99], [4.22, 2.69, 1.78], [1.16, 0.95, 0.52], [2.97, 0.6, 4.3], [4.08, 5.49, 4.57], [0.07, 8.56, 10.17], [7.36, 5.39, 5.8], [8.6, 0.36, 5.76], [10.57, 0.43, 8.67], [9.88, 2.19, 11.21], [6.2, 5.16, 2.33], [0.05, 3.72, 8.94], [5.59, 7.51, 7.38], [4.93, 11.0, 6.5]], "O": [[7.94, 9.73, 9.91], [0.94, 10.71, 1.33], [11.37, 10.34, 9.65], [3.65, 2.27, 3.54], [4.89, 1.84, 6.86], [10.38, 6.22, 1.1], [7.7, 0.59, 4.03], [5.34, 6.24, 0.84], [0.3, 0.83, 7.32], [0.44, 1.67, 10.31], [4.1, 9.5, 1.05], [1.49, 5.72, 1.52], [6.0, 3.44, 1.61], [6.94, 8.22, 0.59], [1.1, 7.72, 8.92], [8.09, 5.94, 10.54], [8.53, 3.19, 0.59], [3.83, 7.22, 7.93], [0.01, 5.73, 3.99], [8.34, 2.03, 6.76], [2.76, 6.56, 4.57], [4.03, 4.69, 2.67], [5.45, 6.91, 3.23], [6.94, 1.12, 9.28], [1.05, 8.39, 0.31], [7.98, 5.46, 1.9], [2.54, 11.34, 10.8], [3.49, 4.55, 8.55], [2.41, 1.81, 5.96], [9.15, 4.92, 5.59], [5.57, 9.17, 6.54], [3.05, 6.55, 10.5], [5.05, 0.96, 1.99], [3.39, 7.47, 1.85], [6.36, 4.71, 4.17], [8.82, 9.84, 5.33], [7.37, 0.04, 1.16], [2.4, 2.05, 1.24], [3.75, 4.1, 0.18], [6.24, 7.74, 9.24], [10.45, 7.25, 5.96], [1.32, 8.26, 2.96], [0.15, 3.55, 5.46], [9.26, 0.49, 10.61], [10.91, 1.67, 1.26], [10.23, 0.98, 5.22], [1.1, 5.08, 9.69], [6.74, 0.24, 6.7], [9.74, 7.93, 10.25], [1.3, 5.83, 6.97], [3.58, 4.18, 5.83], [2.86, 10.55, 3.09], [6.7, 3.93, 6.75], [10.48, 4.76, 7.8], [9.93, 2.31, 9.05], [1.39, 3.11, 7.87], [5.49, 10.73, 10.67], [5.98, 3.42, 9.1], [1.14, 1.0, 4.04], [4.69, 1.91, 11.12], [3.53, 2.05, 8.97], [5.11, 0.15, 4.5], [5.34, 6.34, 5.89], [7.35, 6.63, 7.26], [4.32, 11.02, 8.28], [6.14, 9.51, 2.85], [10.11, 8.02, 3.1], [7.83, 7.08, 4.65], [9.31, 11.12, 7.63], [10.5, 4.05, 10.81], [3.16, 10.85, 5.82]], "Ta": [[7.7, 7.88, 10.37], [6.65, 2.19, 7.62], [5.31, 8.12, 1.75], [2.32, 6.15, 8.57], [7.32, 11.31, 10.68], [9.3, 8.12, 4.77]], "Ti": [[0.48, 1.77, 5.59], [3.21, 2.93, 7.14], [4.4, 3.43, 9.88]]}}, "density": {"method": "The volume that VASP's r²SCAN+rVV10 gave after the learned potential's quench.", "known_error": "It was 4% from the measured density (root mean square) in 45 oxide glasses and dense films.", "g_per_cm3": 4.71}, "thermal_conductivity": {"method": "Calculated by the harmonic theory of Allen and Feldman, in r²SCAN+rVV10 without spin, by our plane-wave PAW DFT code. That relaxed the cell's atoms again at its volume, to 0.003 eV/Å, and found its force constants by perturbation theory, at 500 eV and Γ. They were interpolated to 4×4×4 wavevectors, with the long-ranged forces of the Born charges. A mode's diffusivity sums its couplings to the others by the heat flux, and we gave that sum's delta function a Gaussian's standard deviation of 1.1 meV, which is four spacings of the lower half of the modes. The modes have Bose–Einstein statistics, and the structure is frozen at every temperature. Anharmonicity, the long free paths of sound waves, any electrons' heat and a film's interfaces are left out.", "known_error": "It usually reads low, and it failed its check on films. For about 55 bulk oxide glasses at room temperature, it gave a median 0.8 of the measured value, and 0.65 to 1.1 for eight in ten. About a quarter of those were measured as diffusivities, which we multiplied by our own heat capacities. For 19 oxide and nitride films the median was 0.8 too, but that range was 0.5 to 1.6, and it predicted the changes between one laboratory's films no better than assuming none. In–Zn and In–Ga–Zn oxides read 0.45 to 0.75, and no oxide of Hf or Zr could be checked. Other temperatures are nearly unchecked, and the cold values can be much lower still, as Si₃N₄'s was at 100 K.", "cautions": ["Some of these results are doubtful; see the notes after them."], "at_300_k_w_per_m_k": 0.732, "along_x_y_and_z_at_300_k_w_per_m_k": [0.728, 0.766, 0.702], "by_temperature_w_per_m_k": {"100 K": 0.388, "150 K": 0.525, "200 K": 0.618, "250 K": 0.684, "300 K": 0.732, "400 K": 0.794, "500 K": 0.829, "600 K": 0.851}, "notes_on_the_results": {"cautions": ["In this cell, some interpolated modes away from Γ are imaginary, and are left out."]}}, "dielectric_response": {"method": "Perturbation theory in r²SCAN+rVV10 by our DFT code, on a shifted 2×2×2 mesh, with the ions' part from the harmonic modes at Γ. One soft mode can dominate that part in a cell.", "known_error": "These weren't themselves checked against measurements. In 356 oxide cells both constants were a median 2% above those of a method in VASP, whose static constant erred by about 25% against measured oxides. That one was 1.6 to 1.8 times too high for five of nine films with much La or Zr, and only 0.4 to 0.6 of the four highest measured constants, those of Nb₂O₅, SrTa₂O₆, LaLuO₃ and a bismuth borate.", "electronic_dielectric_constant": 4.45, "static_dielectric_constant": 22.8, "mean_born_charges_e": {"Nb": 6.37, "O": -2.56, "Ta": 6.41, "Ti": 5.25}}, "run_times": ["r²SCAN+rVV10 relaxation, perturbation theory with a field and Allen–Feldman sums in our DFT code (100 atoms): 602 s on 16 vCPUs (AMD EPYC)."]}